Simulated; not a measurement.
{"formula": "HfNiRhAl", "space_group": "F-43m", "property": "optical response and colour of a metal", "method": {"name": "r²SCAN", "program": "dft", "known_error": "In our tests on 21 metals, its reflectance near 633 nm missed the measured one by 4 percentage points in the median, but by 19 to 28 in copper, TiN and AuAl₂, and in an earlier test by 38 in VN."}, "notes": ["The spectrum is that of independent particles, without local fields or spin–orbit coupling. The free electrons' damping isn't calculated, but taken as 0.1 eV. The transitions between bands are smeared by 0.1 eV, and their lifetimes, which would smooth peaks and dips, are left out.", "A reflectance is a flat surface's at normal incidence, and the colour is that of its mirror reflection in daylight. They and ε are means over polarisations. The film is free-standing and has that mean ε, and the sunlight is AM1.5G. The sphere is far smaller than the wavelength, and a value for a range is a mean over photon energy. The dip is the lowest clear local minimum from 390 to 750 nm, and its place is only rough.", "These are the figures of the magnetic order that is given, and can change much with that order. The plasma energy and colour can be far off if the moments are false. Its magnetic order, with its orbitals, has less symmetry than the structure, and so adds to any difference between polarisations. Domains, or warmth, would average that part out.", "The lowest plasmon is taken as the first energy at which ε₁ rises through zero with an ε₂ under 2, or under 5 if that zero is sharp. The strongest peak of energy loss can lie far higher. Over 8 eV ε₁ often grazes zero, so the plasmon can be many eV wide, and another zero could have counted. Its energy hasn't been tested against measurement."], "caution": "The crystal's structure or ground state is in some doubt; see the notes after the results.", "structure": {"cell": {"a": 6.173}, "sites": [["Hf", "4a", 0, 0, 0], ["Ni", "4c", 0.25, 0.25, 0.25], ["Rh", "4d", 0.75, 0.75, 0.75], ["Al", "4b", 0.5, 0.5, 0.5]], "relaxed_in": "r²SCAN", "starting_structure": "a calculated one from the Open Quantum Materials Database"}, "values": {"unscreened_plasma_energy_of_free_electrons_eV": 2.13, "least_unscreened_plasma_energy_over_polarisations_eV": 2.07, "lowest_plasmon_eV": 15.97, "interband_onset_eV": null, "reflectance_percent": {"450 nm": 42, "550 nm": 37, "633 nm": 39, "650 nm": 40}, "permittivity_at_633_nm": {"ε1": 3.2, "ε2": 11}, "dip_in_reflectance": {"wavelength_nm": 580, "reflectance_percent": 37}, "interband_ε2": {"0.5 eV": 160, "0.75 eV": 53, "1 eV": 38, "1.25 eV": 22, "1.5 eV": 15, "2 eV": 10, "3 eV": 15, "5 eV": 15}, "colour_CIELAB": {"L*": 68, "a*": 3, "b*": -5, "C*": 5}, "sunlight_absorbed_by_an_opaque_piece_percent": 48, "daylight_through_a_10_nm_film_percent": 38, "absorption_of_a_small_sphere_in_water_um2_per_um3": {"400 to 700 nm": 13, "700 to 1350 nm": 7.8}, "mean_interband_ε2_from_800_to_2500_nm": 46}, "ground_state": {"method": "r²SCAN", "program": "dft", "energy_above_hull_meV_per_atom": 54, "magnetic_order": "antiferromagnetic"}, "notes_on_the_results": {"notes": ["The free electrons' plasma energy is 2.13 eV (2.2 at 39° from a, 2.2 at 37° from b and 2.1 at 55° from c). The mean ε₁ first rises through zero at 0.17 eV, but with an ε₂ of 90 that is too damped to count as a plasmon. The lowest zero that is sharp, or has little loss, is the plasmon at 15.97 eV.", "Up to 8 eV, the mean ε₂ of the transitions between bands has local peaks of 169 at 0.5 eV, 15 at 3.0 eV and 15 at 4.4 eV. It is already over 1 at 0.3 eV, the lowest energy that is looked at, so no onset is given. A clear window, in which it stays under 1 just above the plasmon, is looked for only where the plasmon lies under 5 eV.", "Between 0.5 and 5 eV, a small sphere of it in water absorbs with its most prominent peak at 1.81 eV, where its cross-section for each volume is 15 μm² per μm³ and ε is 0.92 + 11i for the polarisation that absorbs most. By 5 eV that cross-section has risen further, to 34. The sphere's plasmon needs ε₁ near −3.5 and a small ε₂.", "The remaining notes are on the crystal's structure and ground state.", "Only some starts reach its moments, and DFT often gives such a metal moments that the real one lacks, so this one's may not be real."]}, "run_times": {"this_property": ["r²SCAN single point with independent-particle optics (8 atoms, 2,048 k-points, 132 bands, k·p interpolation between the k-points, spin-polarised): 2.4 min on 16 vCPUs (AMD EPYC)."]}}